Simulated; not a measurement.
{"formula": "SrV2O6", "space_group": "Pnma", "property": "elastic stiffness", "method": {"name": "r²SCAN, from the stresses under strains of about 1% with the atoms relaxed, at 0 K", "program": "dft", "known_error": "In our tests of r²SCAN on semiconductors and insulators without moments, the bulk modulus was typically 6% from the measured one (167 crystals), and the shear modulus 4%, mostly too high (57)."}, "notes": ["The constants are the independent ones, in Voigt's notation, with x along a and y in the plane of a and b.", "The first three moduli are a polycrystal's, as Hill's means of Reuss's and Voigt's bounds, and they give the sound speeds and the Debye temperature. The hydrostatic bulk modulus is a single crystal's, in the limit of zero pressure. The minimum conductivity is Cahill's estimate of what vibrations alone would carry in the same solid fully disordered, at high temperature, and isn't the crystal's.", "An elastically stable crystal can still have unstable vibrations.", "The remaining notes are on the crystal's structure and ground state.", "In our tests on thirteen oxides of pentavalent V, the gap in r²SCAN was from 13% narrower than the measured one to 30% wider, and more often wider."], "structure": {"cell": {"a": 9.689, "b": 3.646, "c": 12.715}, "sites": [["Sr", "4c", 0.1338, 0.25, 0.1175], ["V", "4c", 0.0025, 0.25, 0.6324], ["V", "4c", 0.2427, 0.25, 0.4067], ["O", "4c", 0.0336, 0.25, 0.404], ["O", "4c", 0.1711, 0.25, 0.608], ["O", "4c", 0.2817, 0.25, 0.2842], ["O", "4c", 0.3078, 0.25, 0.9307], ["O", "4c", 0.3927, 0.25, 0.4751], ["O", "4c", 0.4744, 0.25, 0.7401]], "relaxed_in": "r²SCAN", "starting_structure": "a measured one from the Crystallography Open Database"}, "values": {"bulk_modulus_GPa": 84.4, "shear_modulus_GPa": 45.5, "young_modulus_GPa": 116, "poisson_ratio": 0.27, "elastically_stable": true, "elastic_constants_GPa": {"C11": 144, "C12": 80.8, "C13": 54.2, "C22": 221, "C23": 46.8, "C33": 92.3, "C44": 58.0, "C55": 32.5, "C66": 58.9}, "density_g_per_cm3": 4.22, "hydrostatic_bulk_modulus_GPa": 77.7, "bulk_modulus_bounds_GPa": [77.7, 91.2], "shear_modulus_bounds_GPa": [42.8, 48.2], "universal_anisotropy_index": 0.81, "bulk_over_shear_modulus": 1.86, "young_moduli_along_x_y_z_GPa": [97.6, 172, 70.4], "linear_compressibilities_along_x_y_z_per_TPa": [2.86, 1.73, 8.28], "longitudinal_sound_speed_km_per_s": 5.86, "transverse_sound_speed_km_per_s": 3.28, "mean_sound_speed_km_per_s": 3.65, "debye_temperature_K": 469, "minimum_lattice_thermal_conductivity_W_per_m_K": 1.3}, "ground_state": {"method": "r²SCAN", "program": "dft", "energy_above_hull_meV_per_atom": 0, "magnetic_order": "none"}, "run_times": {"this_property": ["r²SCAN relaxation in a fixed cell for the elastic constants, 7 runs (36 atoms, 48 k-points): from 32 s (4 steps) to 4.3 min (12 steps) on 16 vCPUs (AMD EPYC), summing to 18 min."]}}